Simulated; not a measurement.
{"formula": "Pb2Tb2O7", "space_group": "Fd-3m", "property": "relaxed structure and formation energy", "method": {"name": "r²SCAN", "program": "our DFT code", "known_error": "On compounds of trivalent lanthanides with 4f in the core in our tests, it missed measured volumes by 1.5% and five formation enthalpies by 0.1 eV per atom on average. Its competing phases and elements may have used any of our builds. Put on one zero, their energies agreed within 0.13 meV per atom in nine of ten, but about one magnetic run in fifty ended in another state."}, "notes": ["A learned potential took the relaxation's first steps, and DFT finished it. No distortion of lower symmetry was looked for, except any that an order of spins or orbitals brings, so the crystal may be unstable against one.", "The values with spin–orbit coupling rest on a further run, with no atom moved. All the others leave it out. In our tests on four compounds of Pb, formation energies lay 0.12 eV per atom below measured enthalpies on average without the coupling, and 0.03 below with it.", "The hull is built from a list of measured and predicted phases of these elements, in the same method. Most of those were relaxed by a learned potential and then loosely by DFT, which in a few left the potential's cell as it was.", "A label such as O1 counts that element's sites, in the structure's order.", "The relaxed crystal is itself among the listed phases, one from the Materials Project.", "Tb is calculated as trivalent, with its 4f electrons held in the core, so their moment and levels are left out. Its PAW file is pslibrary's, regenerated with an added f projector that was set by agreement with VASP.", "Holding 4f in the core leaves false steps in formation energy from one lanthanide to the next. In our tests against measurement, and relative to La₂O₃, the sesquioxides in plain r²SCAN are bound too weakly by 0.4 eV for each Pr, 0.25 for Nd and 0.1 for Sm, and too strongly by up to 0.1 for Tb to Er and 0.2 for Tm. Gd's and Lu's, with 4f in the valence, are 0.15 and 0.2 too weak on that scale. The steps are smaller in alloys. The energy above the hull mostly cancels these steps. A frozen 4f shell overstates the lanthanides' contraction. In our r²SCAN tests against measured cells, insulators' volumes were typically 2% too large with Pr or Nd and 1 to 2% too small with Dy to Tm, against 0.5% too large with Y, La or Lu. Tb's filled 4f level can really lie above the anions' bands, and narrow the gap greatly. Tb₂O₃'s measured optical gap is 3.8 eV (quoted by Gillen et al., arXiv:1208.0503), while in our test HSE06 gave 5.1 with Tb's 4f shell frozen.", "The gap in r²SCAN is typically 20 to 30% too narrow, by our tests.", "Its values with spin–orbit coupling are our DFT code's without it, plus the changes that VASP finds in r²SCAN, since our DFT code can't add it with our PAW files that hold 4f electrons in the core."], "values": {"formation_energy_eV_per_atom": -2.335, "energy_above_hull_meV_per_atom": 0, "band_gap_eV": 1.49, "gap_is_direct": true, "least_direct_gap_eV": 1.49, "density_g_per_cm3": 9.2, "volume_Å3_per_atom": 13.85, "magnetic_order_without_4f_moments": "none", "formation_energy_with_spin_orbit_eV_per_atom": -2.294, "band_gap_with_spin_orbit_eV": 1.45, "least_direct_gap_with_spin_orbit_eV": 1.45, "dimensions_of_bonding": 3, "is_polar": false, "nearest_neighbours_Å": {"Pb–O": 2.16, "Tb–O": 2.31}, "neighbours": {"Pb": "6 O at 2.16 Å [PbO₆ octahedron, angles 78 to 102°]", "Tb": "8 O (2 at 2.31 and 6 at 2.50 Å) [TbO₈ cube]", "O1": "4 Tb at 2.31 Å", "O2": "2 Pb at 2.16 Å (122° apart) and 2 Tb at 2.50 Å"}, "shortest_distances_of_other_pairs_Å": {"Pb–Pb": 3.78, "Pb–Tb": 3.78, "Tb–Tb": 3.78}, "lowest_mixture_of_other_formulas": [{"formula": "PbO2", "space_group": "P4_2/mnm", "share_of_atoms": 0.545, "formation_energy_eV_per_atom": -0.964, "structure_is_from": "the Materials Project"}, {"formula": "Tb2O3", "space_group": "Ia-3", "share_of_atoms": 0.455, "formation_energy_eV_per_atom": -3.871, "structure_is_from": "the Materials Project"}], "energy_above_that_mixture_meV_per_atom": -50}, "structure": {"origin_choice": 2, "cell": {"a": 10.683}, "sites": [["Pb", "16c", 0, 0, 0], ["Tb", "16d", 0.5, 0.5, 0.5], ["O", "8b", 0.375, 0.375, 0.375], ["O", "48f", 0.3473, 0.125, 0.125]], "relaxed_in": "r²SCAN", "before_relaxation": {"source": "a calculated one from the Materials Project", "space_group": "Fd-3m", "origin_choice": 2, "cell": {"a": 10.69}, "sites": [["Pb", "16c", 0, 0, 0], ["Tb", "16d", 0.5, 0.5, 0.5], ["O", "8b", 0.375, 0.375, 0.375], ["O", "48f", 0.3476, 0.125, 0.125]]}}, "notes_on_the_results": {"notes": ["Through its 6 O, Pb shares edges with 6 Tb, and corners with 6 Pb (Pb–O–Pb 122°). Through its 8 O, Tb shares edges with 6 Pb and 6 Tb.", "The formation energy is relative to fcc Pb, hcp Tb (taken without spin, though weak 5d moments would lower that metal by about 20 meV per atom in r²SCAN with 4f frozen) and O₂ molecules.", "Learned potentials relaxed some other structures of this formula and put them higher, and DFT didn't calculate them. The nearest is in space group P4_12_12, and is estimated to lie about 105 meV per atom higher.", "No moments survive from a start with parallel spins.", "The band gap is direct, at Γ.", "In VASP's r²SCAN, the gap with spin–orbit coupling is 1.45 eV, against 1.49 eV without it."]}, "run_times": {"relaxation_and_ground_state": ["The learned potential PET-OMat, first guess at the structure, which DFT may not use (22 atoms): 8 s on 4 vCPUs (AMD EPYC).", "Our DFT code, r²SCAN single point, 2 runs (22 atoms): 7 s (3×3×3 k-mesh, spin-polarised) and 15 s (5×5×5 k-mesh) on 4 vCPUs.", "Our DFT code, r²SCAN relaxation (22 atoms, 3×3×3 k-mesh, 4 steps): 4 s on one H100 GPU.", "Our DFT code, r²SCAN single point with band energies, 2 runs (22 atoms, 3×3×3 k-mesh): 6 s (bands at 2 k-points) and 13 s (bands at 20 k-points) on 4 vCPUs."]}}